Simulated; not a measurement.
{"formula": "SnGe2S6", "space_group": "C2/c", "property": "band gap under pressure", "method": {"name": "r²SCAN+rVV10, from cells of slightly less and more volume with the shape and atoms relaxed, at 0 K", "program": "dft", "known_error": "In our tests of r²SCAN on nine mostly stiff crystals without moments, the gap's dE/d ln V was on average 1.0 eV from the measured one and its dE/dP 7 meV per GPa, though a soft crystal's error per GPa can be many times that."}, "notes": ["The slopes leave out spin–orbit coupling, which can change them.", "The remaining notes are on the crystal's structure and ground state.", "The gap in r²SCAN+rVV10 is typically 20 to 30% too narrow, by our tests."], "caution": "Some of these results are doubtful; see the notes after them.", "values": {"gap_slope_with_pressure_meV_per_GPa": -18.4, "gap_slope_with_log_volume_eV": 0.46, "least_direct_gap_slope_with_log_volume_eV": 1.31, "hydrostatic_bulk_modulus_GPa": 24.9}, "structure": {"cell": {"a": 12.856, "b": 12.765, "c": 5.925, "beta": 115.66}, "sites": [["Sn", "4e", 0, 0.1976, 0.25], ["Ge", "8f", 0.2077, 0.4192, 0.3246], ["S", "8f", 0.1086, 0.0833, 0.6035], ["S", "8f", 0.1258, 0.2783, 0.0956], ["S", "8f", 0.1459, 0.4288, 0.6191]], "relaxed_in": "r²SCAN+rVV10", "starting_structure": "a calculated one from the Alexandria database"}, "ground_state": {"method": "r²SCAN+rVV10", "program": "dft", "energy_above_hull_meV_per_atom": 66, "band_gap_eV": 2.13, "band_gap_with_spin_orbit_eV": 2.13, "magnetic_order": "none"}, "notes_on_the_results": {"notes": ["With 2% less and more volume (steps of 0.02 in ln V), and the shape and atoms relaxed, the pressure changes by +0.53 and −0.47 GPa, which is a bulk modulus of 24.9 GPa. Each 1% of volume changes a by 0.28%, b by 0.48% and c by 0.32%, and the angles too.", "The r²SCAN+rVV10 gap changes by −11 meV when squeezed and by +8 meV when stretched, so dE/d ln V is 0.46 eV and dE/dP is −18.4 meV per GPa.", "The least direct gap changes by −29 meV when squeezed and by +23 meV when stretched, so its dE/d ln V is 1.31 eV and its dE/dP is −52.7 meV per GPa.", "A slope of under 1 eV in the volume is within the method's error, so even its sign is unsure."]}, "run_times": {"this_property": ["r²SCAN+rVV10 relaxation in a fixed cell, 9 runs (18 atoms, 90 k-points): from 24 s (4 steps) to 40 s (6 steps) on 16 vCPUs (Intel Xeon), summing to 5.1 min.", "r²SCAN+rVV10 single point with band energies, 3 runs (18 atoms, 24 k-points, bands at 52 k-points): 18 to 19 s each on 16 vCPUs (Intel Xeon), summing to 56 s.", "Together these used 96 vCPU-minutes."]}}